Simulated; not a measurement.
{"formula": "BaBiZnF7", "space_group": "P2_1/c", "property": "band gap", "method": {"name": "HSE06, without phonons or spin–orbit coupling, but for the values that name the coupling", "program": "dft", "known_error": "In our tests on 56 compounds of Tl, Pb or Bi, HSE06 without spin–orbit coupling missed the measured gap by 0.5 eV on average, and was usually too wide."}, "notes": ["HSE06's band edges were sought on its k-mesh, at points where the ground state's bands lie at or near their edges, and where its own levels pointed to a narrower gap. So a place that symmetry doesn't fix is usually taken from those bands, and is only rough.", "The change that spin–orbit coupling makes to the gap is from HSE06 made self-consistent with it.", "HSE06's band edges weren't searched for again with the coupling, so its gap with that may really be narrower.", "In our tests on 16 gaps under 4 eV, HSE06 with the coupling was 0.2 eV narrower than measured on average, and it can be 1 eV narrower in an ionic crystal.", "Coordinates of k are in the reciprocal axes of the conventional cell."], "caution": "The crystal's structure or ground state is in some doubt; see the notes after the results.", "values": {"band_gap_eV": 6.72, "gap_type": "indirect", "valence_top_at": "zone-boundary point k = (0.5, 0, 0)", "conduction_bottom_at": "zone-boundary point k = (0.5, 0.5, 0)", "least_direct_gap_eV": 6.78, "least_direct_gap_at": "near k = (0.5, 0.22, 0)", "band_gap_with_spin_orbit_eV": 5.83, "gap_type_with_spin_orbit": "direct, or nearly so", "least_direct_gap_with_spin_orbit_eV": 5.83}, "structure": {"cell": {"a": 5.61, "b": 10.95, "c": 9.645, "beta": 93.61}, "sites": [["Ba", "4e", 0.2499, 0.1564, 0.0274], ["Bi", "4e", 0.2734, 0.5766, 0.1365], ["Zn", "4e", 0.2109, 0.6485, 0.7893], ["F", "4e", -0.0002, 0.2059, 0.2761], ["F", "4e", 0.0946, 0.5513, 0.6335], ["F", "4e", 0.0833, 0.1142, 0.5912], ["F", "4e", 0.3187, 0.7289, 0.9705], ["F", "4e", 0.3518, 0.0048, 0.3865], ["F", "4e", 0.3934, 0.5173, 0.3484], ["F", "4e", 0.4843, 0.7564, 0.7244]], "relaxed_in": "r²SCAN", "starting_structure": "a calculated one from the Materials Project"}, "ground_state": {"method": "r²SCAN", "program": "dft", "energy_above_hull_meV_per_atom": 31, "band_gap_eV": 5.73, "band_gap_with_spin_orbit_eV": 4.86, "magnetic_order": "none"}, "notes_on_the_results": {"notes": ["At their nearest, the two edges' k-points lie 0.29 Å⁻¹ apart.", "The remaining notes are on the crystal's structure and ground state.", "The crystal's relaxation moved far from the starting structure.", "The ground state's band edges weren't searched for again with spin–orbit coupling, so its gap with that may be too wide."]}, "run_times": {"this_property": ["HSE06 single point with band energies, 2 runs (40 atoms): 49 s (12 k-points, bands at 4 k-points) and 68 s (8 k-points, bands at 5 k-points) on 16 vCPUs (Intel Xeon).", "HSE06+SOC single point with band energies (40 atoms, 12 k-points, bands at 4 k-points): 3.4 min on 32 vCPUs (AMD EPYC).", "Together these used 2.3 vCPU-hours."]}}